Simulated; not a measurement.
{"fragment": "cyclo[C(CH2CH3)CH2CH2CHCH]", "formula": "C7H11", "face": "RuAl(110)", "about": "Part of a network of reactions for the thermal atomic layer deposition of RuAl on itself. The slab was cut from the crystal at rev-vdW-DF2's lattice (a = 2.993 Å), and is 6.3 Å thick, with its lowest 50% of atoms held and Al and Ru outermost. In rev-vdW-DF2 its surface energy is 42% above that of the lowest face that was tried, (100), at chemical potentials midway between those of the film's equilibria with its two neighbouring solids. In rev-vdW-DF2's tests of this slab with Cl, CO and an adatom, a finer k-mesh than the energies' moved an energy of adsorption by up to 0.007 eV (0.4%), a wider cell (where the site was the same) by 0.01 eV (0.6%), and more held layers by 0.05 eV (2.7%), where the percentages are of those energies' mean size. The clean slab has no moment in rev-vdW-DF2, but r²SCAN+rVV10 has a magnetic state that is 1 meV an atom lower, which isn't used.", "method": "Plane-wave PAW DFT. rev-vdW-DF2 made the structures and vibrations, from starts that learned potentials proposed, and r²SCAN+rVV10, optB88-vdW and RPBE are single points on those structures. optB88-vdW is close kin to rev-vdW-DF2, so their agreement shows little, and RPBE has no dispersion, so it binds large fragments too weakly. A star marks what is adsorbed. Each fragment is alone in its cell on a clean face, where a film that grows is crowded and rough. Energies are electronic, with no zero-point energy unless they say so. The slab is Al32Ru32, with its lowest 32 atoms held, in a cell of 1.01 nm² by 25 Å, with a dipole correction. Its k-mesh is 2×2 shifted for structures and 3×3 for energies, which are extrapolated from a Gaussian smearing of 0.2 eV. Each energy had a search for lower electronic states. rev-vdW-DF2's also tested for a magnet, and the other methods have spin only where it found one. Free molecules and solids were relaxed in rev-vdW-DF2 too, in cells and meshes of their own, and each method has one cutoff for them and the slab. Atoms count as bonded within 1.22 times the sum of their covalent radii plus 0.1 Å, and hollows of different stacking aren't told apart. Wavenumbers are with the slab held still, so by the reduced mass the stretch of a bond to one of its atoms is too low, by up to about half where that atom is much the lighter.", "search": "The learned potential PET-MAD relaxed 112 starts, which were made by docking it at random sites. It then tried 96 changes to the lowest. Another learned potential relaxed 144 more starts. DFT relaxed 5 of the proposed structures.", "known_errors": ["Against 9 binding energies of H, O and small molecules on Ru, Rh and Ir, derived from measurements, the mean absolute error was 0.33 eV (29% of the mean size) in rev-vdW-DF2, 0.49 (43%) in r²SCAN+rVV10, 0.33 (29%) in optB88-vdW and 0.29 (25%) in RPBE. In rev-vdW-DF2, all of them were too strong. RPBE's error is mostly that of NH₃ and two alkanes, which it binds too weakly or not at all. In rev-vdW-DF2, 7 differences between them of over 0.2 eV (0.61 on average) were 25% off, and 100% had the right sign. So rev-vdW-DF2 missed our pass mark (0.2 eV and 25%, with differences under 50% off and 85% right in sign). Trends between faces are barely tested. No measured case had a halogen, a precursor or a large ligand, or was on Mo or a compound.", "A random 75 early fragments were searched again, about three times as hard and from another seed. In rev-vdW-DF2 that found a state over 0.1 eV lower (3% of a mean formation energy) in 6 of them, by at most 0.8 eV. The larger ones among them had had about 50 to 65 starts on PET-MAD, where later ones have 112."], "first_starts_that_became_something_else_on_PET-MAD": {"cyclo[C(CH2CH3)CH2CH2CCH]* + H*": 5, "cyclo[C(CH2CH3)CCHCH2CH2]* + H*": 4, "[CH3][CH2][C]12[CH][CH]1[CH2][CH2]2*": 2, "cyclo[C(CH2CH3)CCH2CH2CH2]*": 1, "others": 1}, "formation_energy_eV": {"reaction": "7 CH4(g) → cyclo[C(CH2CH3)CH2CH2CHCH]* + 8.5 H2(g)", "rev-vdW-DF2": 4.69, "r²SCAN+rVV10": 5.29, "optB88-vdW": 4.79, "RPBE": 7.16, "range": "2.47 eV, 45% of their mean size (0.60 eV without RPBE)", "signs": "agree"}, "in_rev-vdW-DF2": {"bonded": "C to 1 Ru (×2); C to 2 Ru; H to 1 Ru", "bonds_to_the_slab_Å": {"C8–Ru(s)": [2.3], "C9–Ru(s)": [2.14], "C11–Ru(s)": [2.25, 2.3], "H12–Ru(s)": [1.9]}, "own_bonds_Å": {"C1–C5": 1.52, "C5–C8": 1.5, "C8–C9": 1.43, "C9–C11": 1.46, "C11–H12": 1.17, "C11–C13": 1.54, "C8–C16": 1.53, "C13–C16": 1.55}, "bader_charge_e": -0.4, "bader_charges_e": {"C1": 0.02, "C5": 0.07, "C8": -0.09, "C9": -0.15, "C11": -0.26, "C13": 0.03, "C16": 0.04}, "work_function_eV": {"clean": 4.91, "with_it": 4.0}, "d_band_centre_of_the_bonded_atoms_when_clean_eV": -0.83, "largest_move_of_a_slab_atom_Å": 0.38, "wavenumbers_cm-1": "58 86 104 131 176 196 220 228 295 331 381 423 553 596 680 740 791 804 839 864 912 944 970 983 1016 1039 1118 1132 1142 1183 1189 1220 1236 1264 1280 1308 1336 1356 1390 1416 1423 1430 1442 2238 2641 2866 2879 2886 2922 2929 2947 2965 3018 3019", "poses_and_their_eV_above_it_on_the_structures_mesh": [["C to 1 Ru (×2); C to 2 Ru; H to 1 Ru", 0.0], ["C to 1 Ru (×2); C to 2 Ru; H to 1 Ru", 0.09], ["C to 1 Al and 1 Ru (×2); C to 1 Ru (×2); H to 1 Ru", 0.17], ["C to 1 Ru (×2); C to 2 Ru", 0.19], ["C to 1 Ru (×3); C to 1 Al and 1 Ru; H to 1 Ru", 0.24]], "structure_Å": "C1 0.00 0.00 3.07; H2 -0.24 -0.29 2.01; H3 -0.87 -0.35 3.65; H4 0.88 -0.58 3.37; C5 0.21 1.50 3.22; H6 0.28 1.73 4.31; H7 -0.67 2.04 2.84; C8 1.47 2.04 2.59; C9 1.59 3.42 2.25; H10 0.86 4.20 2.45; C11 2.99 3.64 1.91; H12 3.34 4.76 1.96; C13 3.80 2.70 2.82; H14 4.09 3.25 3.73; H15 4.75 2.33 2.37; C16 2.81 1.56 3.16; H17 2.71 1.44 4.25; H18 3.14 0.59 2.76; Ru(s) 1.79 2.45 0.35; Ru(s) 3.47 4.84 0.06"}, "run_times": ["a search for a fragment's poses with the learned potential PET-MAD (82 atoms): 1,052 s on 16 vCPUs (Intel Xeon).", "relaxations with a learned potential, and not DFT (82 atoms): 29 s on one shared H100.", "rev-vdW-DF2 relaxation of a slab, 6 runs (64 to 82 atoms): 22 to 413 s each on 16 vCPUs (AMD EPYC, Intel Xeon).", "rev-vdW-DF2 single point on a slab, with a search for lower electronic states, 3 runs (64 to 82 atoms): 15 to 615 s each on 16 vCPUs (AMD EPYC, Intel Xeon).", "r²SCAN+rVV10 single point on a slab, with a search for lower electronic states, 2 runs (64 to 82 atoms): 94 to 202 s each on 16 vCPUs (AMD EPYC, Intel Xeon).", "optB88-vdW single point on a slab, with a search for lower electronic states, 2 runs (64 to 82 atoms): 29 to 45 s each on 16 vCPUs (AMD EPYC).", "RPBE single point on a slab, with a search for lower electronic states, 2 runs (64 to 82 atoms): 24 to 164 s each on 16 vCPUs (AMD EPYC, Intel Xeon).", "rev-vdW-DF2 force constants of an adsorbate by finite differences in the DFT code, 3 runs (82 atoms): 432 to 1,744 s each on 16 vCPUs (AMD EPYC, Intel Xeon)."]}